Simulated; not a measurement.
{"formula": "Rb2SrAs2O7", "space_group": "C2/c", "property": "relaxed structure and formation energy", "method": {"name": "r²SCAN", "program": "dft", "known_error": "On oxides and halides in our tests, it missed measured formation enthalpies by 0.07 eV per atom and volumes by 1% on average. Its competing phases and elements may have used any of our builds. Put on one zero, their energies agreed within 0.13 meV per atom in nine of ten, but about one magnetic run in fifty ended in another state."}, "notes": ["A learned potential took the relaxation's first steps, and DFT finished it. No distortion of lower symmetry was looked for, except any that an order of spins or orbitals brings, so the crystal may be unstable against one.", "The hull is built from a list of measured and predicted phases of these elements, in the same method. Most of those were relaxed by a learned potential and then loosely by DFT, which in a few left the potential's cell as it was.", "A label such as O1 counts that element's sites, in the structure's order.", "Our list of phases has no other structure of this formula, so none was compared.", "The gap in r²SCAN is typically 20 to 30% too narrow, by our tests."], "values": {"formation_energy_eV_per_atom": -2.053, "energy_above_hull_meV_per_atom": 0, "cohesive_energy_eV_per_atom": 4.46, "band_gap_eV": 4.43, "gap_is_direct": true, "least_direct_gap_eV": 4.43, "density_g_per_cm3": 4.09, "volume_Å3_per_atom": 17.59, "magnetic_order": "none", "dimensions_of_bonding": 3, "is_polar": false, "nearest_neighbours_Å": {"As–O": 1.66, "Sr–O": 2.48, "Rb–O": 2.88}, "neighbours": {"Rb": "11 O at 2.88 to 3.67 Å [2 more O at 4.29 to 4.36 Å]", "Sr": "6 O (2 at 2.48, 2 at 2.49 and 2 at 2.50 Å) [SrO₆ octahedron, angles 85 to 95°]", "As": "4 O (1 at 1.66, 2 at 1.67 and 1 at 1.79 Å) [AsO₄ tetrahedron, angles 101 to 116°]", "O1": "2 As at 1.79 Å (123° apart) and 2 Rb at 3.04 Å", "O2, O3 and O4": "1 As at 1.66 to 1.67 Å, 1 Sr at 2.48 to 2.50 Å and 3 Rb at 2.88 to 3.58 Å"}, "shortest_distances_of_other_pairs_Å": {"Rb–As": 3.47, "Rb–Rb": 3.95, "Rb–Sr": 3.98}, "lowest_mixture_of_other_formulas": [{"formula": "Rb5As3O10", "space_group": "P2_12_12_1", "share_of_atoms": 0.6, "formation_energy_eV_per_atom": -1.782, "structure_is_by_analogy": true}, {"formula": "Sr3(AsO4)2", "space_group": "R-3m", "share_of_atoms": 0.325, "formation_energy_eV_per_atom": -2.519, "structure_is_from": "the Materials Project"}, {"formula": "SrAs2O6", "space_group": "P6_3/mcm", "share_of_atoms": 0.075, "formation_energy_eV_per_atom": -1.934, "structure_is_from": "the Materials Project"}], "energy_above_that_mixture_meV_per_atom": -20}, "structure": {"cell": {"a": 10.647, "b": 6.016, "c": 13.785, "beta": 107.01}, "sites": [["Rb", "8f", 0.1502, 0.2115, 0.6707], ["Sr", "4c", 0.25, 0.25, 0], ["As", "8f", 0.0275, 0.2803, 0.3688], ["O", "4e", 0, 0.1387, 0.25], ["O", "8f", 0.1065, 0.4832, 0.8615], ["O", "8f", 0.1142, 0.0913, 0.4485], ["O", "8f", 0.1244, 0.3221, 0.1227]], "relaxed_in": "r²SCAN", "before_relaxation": {"source": "a guess, made by putting other elements into another crystal's structure, and relaxing or resizing it with learned potentials", "space_group": "C2/c", "cell": {"a": 10.638, "b": 6.027, "c": 13.845, "beta": 106.92}, "sites": [["Rb", "8f", 0.1514, 0.2183, 0.6698], ["Sr", "4c", 0.25, 0.25, 0], ["As", "8f", 0.0272, 0.2763, 0.3681], ["O", "4e", 0, 0.1339, 0.25], ["O", "8f", 0.1058, 0.4864, 0.8619], ["O", "8f", 0.1152, 0.0886, 0.4474], ["O", "8f", 0.1255, 0.317, 0.1244]]}}, "notes_on_the_results": {"notes": ["Through its 6 O, Sr shares corners with 6 As. Through its 4 O, As shares corners with 3 Sr and 1 As (As–O–As 123°). That count leaves out Rb.", "The formation energy is relative to bcc Rb, fcc Sr (ferromagnetic in r²SCAN, unlike the real metal; the moments lower that metal by about 8 meV per Sr atom), black As (not its usual form) and O₂ molecules.", "The relaxed crystal is itself among the listed phases, one built by analogy with a form of Rb₂SrP₂O₇.", "No moments survive from a start with parallel spins.", "The band gap is direct, at Γ."]}, "run_times": {"relaxation_and_ground_state": ["The learned potential PET-MAD, first guess at the structure, which DFT may not use (24 atoms): 18 s on 4 vCPUs (Intel Xeon).", "r²SCAN single point, 2 runs (24 atoms): 7 s (108 k-points) and 10 s (30 k-points, spin-polarised) on 16 vCPUs.", "r²SCAN relaxation (24 atoms, 30 k-points, 6 steps): 7 s on 16 vCPUs (AMD EPYC).", "r²SCAN single point with band energies (24 atoms, 30 k-points, bands at 64 k-points): 10 s on 16 vCPUs (AMD EPYC).", "r²SCAN single point with band energies (24 atoms, 30 k-points, bands at 5 k-points): 18 s on 4 vCPUs (Intel Xeon).", "Together these used 11 vCPU-minutes."]}}